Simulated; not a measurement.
{"formula": "CaIr5Zn7", "space_group": "Imm2", "property": "optical response and colour of a metal", "method": {"name": "r²SCAN", "program": "dft", "known_error": "In our tests on 21 metals, its reflectance near 633 nm missed the measured one by 4 percentage points in the median, but by 19 to 28 in copper, TiN and AuAl₂, and in an earlier test by 38 in VN."}, "notes": ["The spectrum is that of independent particles, without local fields or spin–orbit coupling. The free electrons' damping isn't calculated, but taken as 0.1 eV. The transitions between bands are smeared by 0.1 eV, and their lifetimes, which would smooth peaks and dips, are left out.", "A reflectance is a flat surface's at normal incidence, and the colour is that of its mirror reflection in daylight. They and ε are means over polarisations. The film is free-standing and has that mean ε, and the sunlight is AM1.5G. The sphere is far smaller than the wavelength, and a value for a range is a mean over photon energy.", "The lowest plasmon is taken as the first energy at which ε₁ rises through zero with an ε₂ under 2, or under 5 if that zero is sharp. The strongest peak of energy loss can lie far higher. Over 8 eV ε₁ often grazes zero, so the plasmon can be many eV wide, and another zero could have counted. Its energy hasn't been tested against measurement."], "values": {"unscreened_plasma_energy_of_free_electrons_eV": 2.77, "least_unscreened_plasma_energy_over_polarisations_eV": 1.95, "polarisation_of_plasmon_and_onset": "along c", "lowest_plasmon_eV": 13.87, "interband_onset_eV": null, "reflectance_percent": {"450 nm": 52, "550 nm": 57, "633 nm": 56, "650 nm": 57}, "permittivity_at_633_nm": {"ε1": -2.8, "ε2": 20}, "interband_ε2": {"0.5 eV": 78, "0.75 eV": 69, "1 eV": 42, "1.25 eV": 30, "1.5 eV": 26, "2 eV": 20, "3 eV": 10, "5 eV": 7.3}, "plasmonic_quality_−ε1/ε2_at_633_nm": 0.14, "colour_CIELAB": {"L*": 80, "a*": -2, "b*": 5, "C*": 5}, "sunlight_absorbed_by_an_opaque_piece_percent": 40, "daylight_through_a_10_nm_film_percent": 24, "width_of_hyperbolic_range_eV": 0.0, "absorption_of_a_small_sphere_in_water_um2_per_um3": {"400 to 700 nm": 19, "700 to 1350 nm": 5.1}, "mean_interband_ε2_from_800_to_2500_nm": 47}, "structure": {"cell": {"a": 5.485, "b": 8.759, "c": 8.481}, "sites": [["Ca", "2a", 0, 0, 0], ["Ir", "2b", 0, 0.5, 0.2624], ["Ir", "8e", 0.2442, 0.254, 0.7542], ["Zn", "2a", 0, 0, 0.3327], ["Zn", "2a", 0, 0, 0.6679], ["Zn", "2b", 0, 0.5, 0.7344], ["Zn", "4d", 0, 0.2872, 0.5004], ["Zn", "4d", 0, 0.336, 0.0071]], "relaxed_in": "r²SCAN", "starting_structure": "a calculated one from the Alexandria database"}, "ground_state": {"method": "r²SCAN", "program": "dft", "energy_above_hull_meV_per_atom": 60, "magnetic_order": "none"}, "notes_on_the_results": {"notes": ["The free electrons' plasma energy is 2.77 eV (2.2 along a, 1.9 along b and 3.8 along c). The plasmon is given for light polarised along c, where the crystal conducts best. That polarisation's ε₁ first rises through zero at 7.03 eV, but with an ε₂ of 3.8 that is too damped to count as a plasmon. With such a loss a zero counts only if its width is under a fifth of its energy, and this one's width is 2.81 eV. The lowest zero that is sharp, or has little loss, is the plasmon at 13.87 eV.", "For light polarised along c, the ε₂ of the transitions between bands is already over 1 at 0.3 eV, the lowest energy that is looked at, so no onset is given. A clear window, in which it stays under 1 just above the plasmon, is looked for only where the plasmon lies under 5 eV.", "At 633 nm, depending on the polarisation, it reflects 54% along a, 61% along b and 55% along c, a contrast of 7 points.", "The absorption of a small sphere of it in water has no strong, clear peak between 0.5 and 5 eV, but rises to 58 μm² per μm³ by 5 eV. The sphere's plasmon needs ε₁ near −3.5 and a small ε₂.", "From 2.98 eV to 6.55 eV, ε₁ is negative for one polarisation and positive for another, and that is the widest of several such stretches. But to count as hyperbolic it has to be larger in size than ε₂ in both, and no such range is 0.05 eV wide. Within that stretch it comes nearest at 3.64 eV, where ε is 2.4 + 8.8i along a, −1.9 + 8.0i along b and −2.5 + 9.1i along c."]}, "run_times": {"this_property": ["r²SCAN single point with independent-particle optics (13 atoms, 288 k-points, 144-point k-mesh for the optics, 183 bands, k·p interpolation between the k-points): 2.7 min on 4 vCPUs (AMD EPYC)."]}}